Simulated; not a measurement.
{"formula": "Pb2CdTeO6", "space_group": "C2/c", "property": "band gap under pressure", "method": {"name": "r²SCAN, from cells of slightly less and more volume with the shape and atoms relaxed, at 0 K", "program": "dft", "known_error": "In our tests of r²SCAN on nine mostly stiff crystals without moments, the gap's dE/d ln V was on average 1.0 eV from the measured one and its dE/dP 7 meV per GPa, though a soft crystal's error per GPa can be many times that."}, "notes": ["The slopes leave out spin–orbit coupling, which can change them.", "The remaining notes are on the crystal's structure and ground state.", "The gap of an oxide of Zn, Cd, In or tetravalent Sn in r²SCAN is often half the real one."], "values": {"gap_slope_with_pressure_meV_per_GPa": 34.9, "gap_slope_with_log_volume_eV": -3.87, "least_direct_gap_slope_with_log_volume_eV": -5.42, "hydrostatic_bulk_modulus_GPa": 111}, "structure": {"cell": {"a": 10.112, "b": 5.728, "c": 10.21, "beta": 107.28}, "sites": [["Pb", "8f", 0.1294, 0.2304, 0.6219], ["Cd", "4e", 0, 0.2552, 0.25], ["Te", "4c", 0.25, 0.25, 0], ["O", "8f", 0.0992, 0.1992, 0.0785], ["O", "8f", 0.1553, 0.05, 0.8493], ["O", "8f", 0.1642, 0.4733, 0.3998]], "relaxed_in": "r²SCAN", "starting_structure": "a calculated one from the Open Quantum Materials Database"}, "ground_state": {"method": "r²SCAN", "program": "dft", "energy_above_hull_meV_per_atom": 5, "band_gap_eV": 2.47, "band_gap_with_spin_orbit_eV": 2.45, "magnetic_order": "none"}, "notes_on_the_results": {"notes": ["With 2% less and more volume (steps of 0.02 in ln V), and the shape and atoms relaxed, the pressure changes by +2.36 and −2.09 GPa, which is a bulk modulus of 111 GPa. Each 1% of volume changes a by 0.40%, b by 0.43% and c by 0.20%, and the angles too.", "The r²SCAN gap changes by +78 meV when squeezed and by −77 meV when stretched, so dE/d ln V is −3.87 eV and dE/dP is 34.9 meV per GPa.", "The least direct gap changes by +110 meV when squeezed and by −107 meV when stretched, so its dE/d ln V is −5.42 eV and its dE/dP is 48.7 meV per GPa."]}, "run_times": {"this_property": ["r²SCAN relaxation in a fixed cell, 9 runs (20 atoms, 147 k-points): from 18 s (3 steps) to 30 s (5 steps) on 16 vCPUs (AMD EPYC), summing to 3.4 min.", "r²SCAN single point with band energies, 3 runs (20 atoms, 32 k-points): from 9 s (bands at 42 k-points) to 12 s (bands at 52 k-points) on 16 vCPUs (AMD EPYC), summing to 31 s.", "Together these used 63 vCPU-minutes."]}}